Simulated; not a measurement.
{"formula": "Fe2Co13", "space_group": "P-1", "property": "surface energy and work function", "of": {"face": "(0 2 -3)", "termination": "Fe2Co13, with Fe2Co13 at 2.04 Å beneath it as cut"}, "method": {"name": "r²SCAN on a slab", "program": "dft", "known_error": "In our r²SCAN tests on four faces of Fe and Ni, work functions were 0.25 to 1.0 eV too low, and Fe's mean surface energy matched measurement; other magnets' are untested."}, "notes": ["The slab was started in the crystal's magnetic order, and no other was tried at the face.", "The surface stress is rough: in our test on one face of a metal, it went from 0.8 to 1.9 N/m with the mesh and the thickness.", "The moments are sizes, for each element's outermost atoms, however deep those lie. Each is within a sphere whose radius is about 0.4 of its atom's shortest bond, so a change in that bond at the face changes the value by that alone.", "The cut breaks 42.1 Co–Co (2.45 to 2.55 Å), 12.4 Fe–Co (2.47 to 2.54 Å) and 1.2 Fe–Fe (2.54 Å) bonds per nm², for the two new faces together.", "The slab is bare and stoichiometric. A learned potential (PET-OMat) chose its cut and starting positions, from which r²SCAN relaxed it. A reconstruction may have been missed, and no other thickness was tried.", "The remaining notes are on the crystal's structure and ground state.", "r²SCAN puts the magnetic metals Cr, Fe and Co too low in energy beside many of their compounds, so one that has been made can seem unstable, most of all where that element is among its competing phases.", "r²SCAN can give a metal moments that are too large, or that the real one lacks, and can choose the wrong order."], "values": {"surface_energy_J_per_m2": 2.42, "work_function_eV": 5.07, "tensile_surface_stress_averaged_over_directions_N_per_m": 2.7, "outer_atoms_move_out_from_slab_middle_A": {"Fe": 0.07, "Co": -0.06}, "moment_within_spheres_of_topmost_atoms_μB": {"Fe": 3.12, "Co": 1.98}, "their_moment_within_spheres_in_the_crystal_μB": {"Fe": 2.91, "Co": 1.93}}, "structure": {"cell": {"a": 4.302, "b": 5.57, "c": 7.488, "alpha": 102.77, "beta": 106.33, "gamma": 97.58}, "sites": [["Fe", "2i", 0.4003, 0.7958, 0.5344], ["Co", "1a", 0, 0, 0], ["Co", "2i", 0.0092, 0.0028, 0.6702], ["Co", "2i", 0.1895, 0.3967, 0.2624], ["Co", "2i", 0.2018, 0.401, 0.9335], ["Co", "2i", 0.2051, 0.4005, 0.6035], ["Co", "2i", 0.3947, 0.7973, 0.1952], ["Co", "2i", 0.4043, 0.8002, 0.8699]], "relaxed_in": "r²SCAN", "starting_structure": "a calculated one from the Alexandria database", "slab": {"atoms": 90, "thickness_A": 12.2, "surface_cell": {"a": 4.3, "b": 18.87, "gamma": 83.6}}}, "ground_state": {"method": "r²SCAN", "program": "dft", "energy_above_hull_meV_per_atom": 54, "magnetic_order": "ferromagnetic"}, "run_times": {"this_property": ["The learned potential PET-OMat, first guess at the structure, which DFT may not use (15 atoms): 10 s on 4 vCPUs (AMD EPYC).", "The learned potential PET-OMat, screening and relaxations of candidate slabs, 3 runs (at most 96 atoms): from 25 s (1 face) to 3.6 min (19 faces) on 16 vCPUs, summing to 4.5 min.", "r²SCAN relaxation in a fixed cell, 2 runs (90 atoms, 18 k-points, spin-polarised, cell with vacuum): 10 min (7 steps) and 14 min (9 steps) on 16 vCPUs (Intel Xeon).", "r²SCAN single point, 2 runs (90 atoms, spin-polarised, cell with vacuum): 15 min (45 k-points) and 18 min (39 k-points) on 16 vCPUs (Intel Xeon).", "r²SCAN single point, 2 runs (15 atoms, spin-polarised): 14 s (1,248 k-points) and 14 s (1,440 k-points) on one H100 GPU.", "r²SCAN single point, 2 runs (spin-polarised): 3.5 min (15 atoms, 1,280 k-points) and 5.7 min (90 atoms, 40 k-points, cell with vacuum) on 16 vCPUs.", "r²SCAN relaxation in a fixed cell (90 atoms, 20 k-points, spin-polarised, cell with vacuum, 5 steps): 4.4 min on 16 vCPUs (AMD EPYC).", "Together these used 20 vCPU-hours and 28 s of an H100.", "These runs were for 3 cuts of its faces together."]}}